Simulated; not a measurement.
{"formula": "GeSbSe", "space_group": "Pnna", "property": "large polarons", "method": {"name": "r²SCAN+rVV10, by Fröhlich's model and Feynman's solution of it, from the band masses, the Born charges and the vibrations at Γ, with the response to a field in r²SCAN", "program": "dft", "known_error": "In our tests on six simple semiconductors and halides, the electrons' coupling lay within 20% of the value that follows from measurements in five (listed by Devreese, arXiv:cond-mat/0004497) and was half of it in CuCl (whose measured phonon we took from memory), and holes, edges of d or f bands and compounds of Pb, Bi or Po weren't tested."}, "notes": ["Spin–orbit coupling is left out. Where an edge is made of the levels of Sb or Se, other than s levels, it can change that carrier's mass severalfold, and the other values change with the mass.", "Masses are in electron masses, at the polar phonons' energy from each band edge, and α is the Fröhlich coupling. The model leaves out short-range forces, which can trap a carrier whatever its α.", "Here k is in the reciprocal vectors of the cell that is given.", "The remaining notes are on the crystal's structure and ground state.", "The gap in r²SCAN+rVV10 is typically 20 to 30% too narrow, by our tests."], "caution": "Some of these results are doubtful; see the notes after them.", "structure": {"cell": {"a": 5.364, "b": 10.746, "c": 12.353}, "sites": [["Ge", "4c", 0.25, 0, 0.2419], ["Ge", "4d", 0.68, 0.25, 0.25], ["Sb", "8e", 0.0741, 0.5995, 0.8819], ["Se", "8e", 0.075, 0.6464, 0.3803]], "relaxed_in": "r²SCAN+rVV10", "starting_structure": "a guess, made by putting other elements into another crystal's structure, and relaxing or resizing it with learned potentials"}, "values": {"electron_frohlich_coupling": null, "electron_polaron_binding_meV": null, "electron_polaron_mass_m_e": null, "hole_frohlich_coupling": null, "hole_polaron_binding_meV": null, "hole_polaron_mass_m_e": null, "mean_longitudinal_polar_phonon_meV": null}, "ground_state": {"method": "r²SCAN+rVV10", "program": "dft", "energy_above_hull_meV_per_atom": 14, "magnetic_order": "none"}, "notes_on_the_results": {"notes": ["A polar vibration is so soft that the coupling depends on small errors in the forces. The lowest polar one lies at 29 cm⁻¹, and its kinetic energy is 43% Se, 41% Sb and 16% Ge. Adding (2.5 meV)² to the square of each vibration's energy changes the coupling by more than our limit of 8%.", "ε∞ is 10.28 and ε₀ is 13.4, and 1/ε∞ − 1/ε₀, as a mean over directions, is 0.0215. The longitudinal polar modes that screen most lie between 4 and 31 meV. One mean stands for them only roughly. Of all this, only ε∞ counts as a value.", "Electrons, at a point near k = (0.25, 0.4, 0.5): the conductivity mass is 0.29, and α uses ⟨√m⟩² = 0.29. Summed over the polar modes, α is 0.41, and with a mean phonon of 12 meV the length √(ħ/2mω) is 32.6 Å. The polaron is bound by 5.1 meV, and its mass is 0.31. Another valley at a point near k = (0.08, 0, 0), 0.13 eV further from the gap, is left out. None of these numbers for the electrons counts as a value, since they rest on that soft vibration.", "Holes, at a point near k = (0.17, 0.33, 0.5): the conductivity mass is 0.71, and α uses ⟨√m⟩² = 0.74. Summed over the polar modes, α is 0.68, and with a mean phonon of 12 meV the length √(ħ/2mω) is 20.8 Å. The polaron is bound by 8.3 meV, and its mass is 0.83. With the band's anisotropy, the coupling is taken to add to the polaron's mass as α = 0.88 would in a round band. By direction and band, the masses run from about 0.31 to 3.7 or more, so one mass stands for them only roughly. None of these numbers for the holes counts as a value, since they rest on that soft vibration, and since in r²SCAN+rVV10 another valley at a point near k = (0.31, 0, 0.14), or a flat stretch of the band, lies within 0.05 eV of their edge, and the model leaves that out.", "With so narrow a calculated gap, ε∞ and a light band's mass can be far off, and the polarons' values with them."]}, "run_times": {"this_property": ["r²SCAN+rVV10 finite-difference Γ-point phonons with their ground state (24 atoms, 32 k-points): 6.2 min on 16 vCPUs (Intel Xeon).", "r²SCAN DFPT permittivity and Born charges with their ground state (24 atoms, 32 k-points, further k-points of its own for the field's response): 4.8 min on 16 vCPUs (Intel Xeon).", "r²SCAN+rVV10 single point with band energies, 7 runs (24 atoms, 16 k-points): from 12 s (bands at 10 k-points) to 1.8 min (bands at 197 k-points) on 16 vCPUs (Intel Xeon), summing to 4.5 min.", "r²SCAN+rVV10 single point with band energies, 3 runs (24 atoms, 16 k-points): from 39 s (bands at 1 k-point) to 49 s (bands at 4 k-points) on 4 vCPUs (Intel Xeon), summing to 2.1 min.", "Together these used 4.3 vCPU-hours."]}}